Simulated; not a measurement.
{"formula": "YRhAl3", "space_group": "Pnma", "property": "Bader charges", "method": {"name": "r²SCAN, with Bader's analysis of the density", "program": "our DFT code", "known_error": "In our tests on over 100 crystals, our DFT code's and VASP's mean charges of an element differed by 0.01 e in the median, and by about 0.3 e at most, in perchlorates, where our DFT code's match a calculation with all the electrons."}, "notes": ["Sites are numbered by element in the order of the structure's list, and are given only where an element's atoms differ by 0.05 e or more.", "A Bader charge is not an oxidation state: in a salt it's usually smaller, and in an alloy it also counts how the atoms share the space.", "Our own script averages the atoms' charges, and gives any maximum of the density on a bond between two like atoms of a non-metal or metalloid to those atoms.", "Electrons between the atoms, as in an electride, count as an atom's unless the density has a maximum there."], "structure": {"cell": {"a": 8.305, "b": 4.147, "c": 10.8}, "sites": [["Y", "4c", 0.1919, 0.25, 0.0156], ["Rh", "4c", 0.1152, 0.25, 0.356], ["Al", "4c", 0.052, 0.25, 0.5845], ["Al", "4c", 0.3487, 0.25, 0.7224], ["Al", "4c", 0.3924, 0.25, 0.2849]], "relaxed_in": "r²SCAN", "starting_structure": "a calculated one from the Alexandria database"}, "values": {"mean_charges_e": {"Y": 1.56, "Rh": -4.31, "Al": 0.92}, "charges_of_unlike_sites_e": {"Al1": 1.21, "Al2": 0.48, "Al3": 1.07}, "mean_basin_volumes_Å3": {"Y": 17.1, "Rh": 35.2, "Al": 13.6}}, "ground_state": {"method": "r²SCAN", "program": "our DFT code", "energy_above_hull_meV_per_atom": 70, "magnetic_order": "none"}, "run_times": {"this_property": ["Our DFT code, r²SCAN single point with Bader charges (20 atoms, 240 k-points): 16 s on 16 vCPUs (AMD EPYC)."]}}